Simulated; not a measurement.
{"material": "amorphous Ga₀.₉Ca₀.₁O₁.₄₅ on GaN", "family": "amorphous insulators on GaN and silicon carbide", "design": {"channel": "GaN", "host": "Ga", "guest": "Ca", "share": 0.1, "nitrogen": 0}, "what": "one periodic stack of amorphous Ga₀.₉Ca₀.₁O₁.₄₅ and GaN(0001), with two interfaces", "formula": "Ca5Ga166H18N120O83", "method": "Quenched from the melt with the learned potential PET-MAD, and partly relaxed in r²SCAN with the channel's inner planes held. The barriers use this stack's line-up, HSE06 edges for the channel, and dielectric-dependent PBE0 edges for the vibrating glass. The channel is two mirrored halves, whose backs are capped with hydrogen and face each other across a gap.", "check_against_measurements": {"summary": "Barriers for holes were compared with 18 photoemission values from three groups, mostly of simple oxides on GaN. A change of insulator within one group's values was 0.63 eV off, against 1.03 eV for predicting no change, but among the metal oxides alone it was hardly better than predicting no change. Barriers for electrons failed the same check (1.6 eV off, no better than no change), and oxynitrides, the interface's own dipole and the other properties are unchecked.", "properties": {"barrier for holes": {"bar": "missed, with an error in a change of 0.63 eV, where 0.5 was allowed and predicting no change gives 1.03", "least_change_taken_as_resolved": "0.65 eV"}}, "failed": {"barrier for electrons": "an error in a change of 1.63 eV, against a bar of 0.50 and 1.60 for predicting no change"}}, "known_limit": "Against 12 measured cases on GaN and SiC, ten of this method's conduction edges were within about 0.8 eV, as often high as low. MgO's was about 3 eV too low, and that of an oxide of Al and Ti 1.5 eV too high. So a change in the barrier for electrons between insulators was no better than predicting none.", "caveats": ["By our own rule, a cell is partly crystallised if its cations' strongest Bragg peak is over half a perfect crystal's. Glassy ones have 0.15 to 0.4 of it, and some lie between.", "The hybrid's gaps of these glasses can miss those of real films by about 2 eV either way. Silica's is 9.9 eV against a measured 8.9 (Afanas'ev and Stesmans, 2000), and MgO's barriers on GaN are 2.3 eV for holes and 0.1 for electrons, against a measured 1.2 and 2.8 (Supardan and colleagues, 2019)."], "against_photoemission": "This very pair wasn't compared. In the check's Ga₂O₃ on GaN, the insulator's conduction edge over the channel's valence edge is 0.38 eV below one group's measured value, and the barrier for holes is within 0.1 eV of one group's measured value. This design may miss by another amount.", "quench_ps": 14.1, "partly_crystallised": false, "strongest_bragg_peak_of_the_cations": 0.227, "barriers_ev": {"electrons": 0.294, "holes": 1.414}, "r2scan_gap_at_one_k_point_ev": 2.411, "largest_force_left_ev_angstrom": 0.118, "structure_from_learned_potential": {"lattice_angstrom": [[9.567, 5.524, 0.0], [-9.567, 5.524, 0.0], [0.0, 0.0, 46.593]], "sites_fractional": [["Ga", 0.0056, 0.5049, 0.6041], ["Ga", 0.1679, 0.8364, 0.6022], ["Ga", 0.0012, 0.9989, 0.6012], ["Ga", 0.167, 0.332, 0.5995], ["Ga", 0.3383, 0.6658, 0.6025], ["Ga", 0.3337, 0.1673, 0.6016], ["Ga", 0.504, 0.5, 0.6021], ["Ga", 0.6699, 0.8362, 0.6024], ["Ga", 0.504, 0.0056, 0.6037], ["Ga", 0.6731, 0.334, 0.6022], ["Ga", 0.834, 0.6692, 0.6002], ["Ga", 0.836, 0.1679, 0.6015], ["N", 0.1721, 0.6698, 0.5893], ["N", 0.3369, 0.002, 0.5885], ["N", 0.1671, 0.1647, 0.5873], ["N", 0.3371, 0.499, 0.5879], ["N", 0.5026, 0.8373, 0.5896], ["N", 0.5043, 0.3333, 0.5889], ["N", 0.6665, 0.6685, 0.5879], ["N", 0.8357, 0.0006, 0.5879], ["N", 0.6688, 0.1674, 0.588], ["N", 0.8376, 0.5027, 0.5886], ["N", 0.0013, 0.8335, 0.5875], ["N", 0.0011, 0.3375, 0.5885], ["Ga", 0.1671, 0.6669, 0.5472], ["Ga", 0.3342, 0.0001, 0.5468], ["Ga", 0.1667, 0.166, 0.5459], ["Ga", 0.3344, 0.5003, 0.5463], ["Ga", 0.5004, 0.8343, 0.5472], ["Ga", 0.5008, 0.3334, 0.5467], ["Ga", 0.6664, 0.667, 0.5463], ["Ga", 0.8335, 0.9999, 0.5464], ["Ga", 0.6664, 0.1663, 0.5465], ["Ga", 0.8341, 0.5, 0.5467], ["Ga", 0.0004, 0.8335, 0.546], ["Ga", 0.9995, 0.3342, 0.5466], ["N", 0.0, 0.5, 0.5327], ["N", 0.1667, 0.8333, 0.5327], ["N", 0.0, 0.0, 0.5327], ["N", 0.1667, 0.3333, 0.5327], ["N", 0.3333, 0.6667, 0.5327], ["N", 0.3333, 0.1667, 0.5327], ["N", 0.5, 0.5, 0.5327], ["N", 0.6667, 0.8333, 0.5327], ["N", 0.5, 0.0, 0.5327], ["N", 0.6667, 0.3333, 0.5327], ["N", 0.8333, 0.6667, 0.5327], ["N", 0.8333, 0.1667, 0.5327], ["Ga", 0.0, 0.5, 0.4907], ["Ga", 0.1667, 0.8333, 0.4907], ["Ga", 0.0, 0.0, 0.4907], ["Ga", 0.1667, 0.3333, 0.4907], ["Ga", 0.3333, 0.6667, 0.4907], ["Ga", 0.3333, 0.1667, 0.4907], ["Ga", 0.5, 0.5, 0.4907], ["Ga", 0.6667, 0.8333, 0.4907], ["Ga", 0.5, 0.0, 0.4907], ["Ga", 0.6667, 0.3333, 0.4907], ["Ga", 0.8333, 0.6667, 0.4907], ["Ga", 0.8333, 0.1667, 0.4907], ["N", 0.1667, 0.6667, 0.477], ["N", 0.3333, 1.0, 0.477], ["N", 0.1667, 0.1667, 0.477], ["N", 0.3333, 0.5, 0.477], ["N", 0.5, 0.8333, 0.477], ["N", 0.5, 0.3333, 0.477], ["N", 0.6667, 0.6667, 0.477], ["N", 0.8333, 1.0, 0.477], ["N", 0.6667, 0.1667, 0.477], ["N", 0.8333, 0.5, 0.477], ["N", 0.0, 0.8333, 0.477], ["N", 1.0, 0.3333, 0.477], ["Ga", 0.1667, 0.6667, 0.435], ["Ga", 0.3333, 1.0, 0.435], ["Ga", 0.1667, 0.1667, 0.435], ["Ga", 0.3333, 0.5, 0.435], ["Ga", 0.5, 0.8333, 0.435], ["Ga", 0.5, 0.3333, 0.435], ["Ga", 0.6667, 0.6667, 0.435], ["Ga", 0.8333, 1.0, 0.435], ["Ga", 0.6667, 0.1667, 0.435], ["Ga", 0.8333, 0.5, 0.435], ["Ga", 0.0, 0.8333, 0.435], ["Ga", 1.0, 0.3333, 0.435], ["N", 0.0, 0.5, 0.4212], ["N", 0.1667, 0.8333, 0.4212], ["N", 0.0, 0.0, 0.4212], ["N", 0.1667, 0.3333, 0.4212], ["N", 0.3333, 0.6667, 0.4212], ["N", 0.3333, 0.1667, 0.4212], ["N", 0.5, 0.5, 0.4212], ["N", 0.6667, 0.8333, 0.4212], ["N", 0.5, 0.0, 0.4212], ["N", 0.6667, 0.3333, 0.4212], ["N", 0.8333, 0.6667, 0.4212], ["N", 0.8333, 0.1667, 0.4212], ["Ga", 0.0, 0.5, 0.3792], ["Ga", 0.1667, 0.8333, 0.3792], ["Ga", 0.0, 0.0, 0.3792], ["Ga", 0.1667, 0.3333, 0.3792], ["Ga", 0.3333, 0.6667, 0.3792], ["Ga", 0.3333, 0.1667, 0.3792], ["Ga", 0.5, 0.5, 0.3792], ["Ga", 0.6667, 0.8333, 0.3792], ["Ga", 0.5, 0.0, 0.3792], ["Ga", 0.6667, 0.3333, 0.3792], ["Ga", 0.8333, 0.6667, 0.3792], ["Ga", 0.8333, 0.1667, 0.3792], ["N", 0.1667, 0.6667, 0.3655], ["N", 0.3333, 1.0, 0.3655], ["N", 0.1667, 0.1667, 0.3655], ["N", 0.3333, 0.5, 0.3655], ["N", 0.5, 0.8333, 0.3655], ["N", 0.5, 0.3333, 0.3655], ["N", 0.6667, 0.6667, 0.3655], ["N", 0.8333, 1.0, 0.3655], ["N", 0.6667, 0.1667, 0.3655], ["N", 0.8333, 0.5, 0.3655], ["N", 0.0, 0.8333, 0.3655], ["N", 1.0, 0.3333, 0.3655], ["H", 0.3333, 1.0, 0.3436], ["H", 0.1667, 0.1667, 0.3436], ["H", 0.3333, 0.5, 0.3436], ["H", 0.5, 0.8333, 0.3436], ["H", 0.6667, 0.6667, 0.3436], ["H", 0.6667, 0.1667, 0.3436], ["H", 0.8333, 0.5, 0.3436], ["H", 0.0, 0.8333, 0.3436], ["H", 1.0, 0.3333, 0.3436], ["Ga", 0.9956, 0.4968, 0.0039], ["Ga", 0.1599, 0.8254, 0.9975], ["Ga", 0.9986, 0.9984, 0.0021], ["Ga", 0.1628, 0.3343, 0.9998], ["Ga", 0.3365, 0.6618, 0.9986], ["Ga", 0.3301, 0.1605, 0.9982], ["Ga", 0.4926, 0.4899, 0.0014], ["Ga", 0.6703, 0.835, 0.0006], ["Ga", 0.4949, 0.9926, 0.9993], ["Ga", 0.6628, 0.3291, 0.999], ["Ga", 0.8265, 0.6568, 0.9972], ["Ga", 0.8303, 0.1661, 0.0015], ["N", 0.1704, 0.6663, 0.0124], ["N", 0.3263, 0.9912, 0.0129], ["N", 0.1669, 0.1681, 0.013], ["N", 0.33, 0.4969, 0.0142], ["N", 0.4994, 0.8287, 0.0135], ["N", 0.4946, 0.3245, 0.0143], ["N", 0.6632, 0.6622, 0.0121], ["N", 0.8338, 0.0006, 0.0149], ["N", 0.6609, 0.1613, 0.0133], ["N", 0.826, 0.4959, 0.0147], ["N", 0.9939, 0.8259, 0.0127], ["N", 0.9977, 0.3301, 0.0153], ["Ga", 0.1687, 0.6681, 0.0552], ["Ga", 0.3323, 0.9988, 0.0549], ["Ga", 0.168, 0.1678, 0.0553], ["Ga", 0.3328, 0.5, 0.0558], ["Ga", 0.4997, 0.8328, 0.0554], ["Ga", 0.4993, 0.3314, 0.0556], ["Ga", 0.6669, 0.6661, 0.055], ["Ga", 0.8334, 0.0002, 0.0563], ["Ga", 0.6655, 0.1663, 0.0553], ["Ga", 0.8312, 0.4996, 0.0559], ["Ga", 0.9992, 0.8313, 0.0551], ["Ga", 0.0002, 0.3325, 0.0564], ["N", 0.0, 0.5, 0.0695], ["N", 0.1667, 0.8333, 0.0695], ["N", 0.0, 0.0, 0.0695], ["N", 0.1667, 0.3333, 0.0695], ["N", 0.3333, 0.6667, 0.0695], ["N", 0.3333, 0.1667, 0.0695], ["N", 0.5, 0.5, 0.0695], ["N", 0.6667, 0.8333, 0.0695], ["N", 0.5, 0.0, 0.0695], ["N", 0.6667, 0.3333, 0.0695], ["N", 0.8333, 0.6667, 0.0695], ["N", 0.8333, 0.1667, 0.0695], ["Ga", 0.0, 0.5, 0.1115], ["Ga", 0.1667, 0.8333, 0.1115], ["Ga", 0.0, 0.0, 0.1115], ["Ga", 0.1667, 0.3333, 0.1115], ["Ga", 0.3333, 0.6667, 0.1115], ["Ga", 0.3333, 0.1667, 0.1115], ["Ga", 0.5, 0.5, 0.1115], ["Ga", 0.6667, 0.8333, 0.1115], ["Ga", 0.5, 0.0, 0.1115], ["Ga", 0.6667, 0.3333, 0.1115], ["Ga", 0.8333, 0.6667, 0.1115], ["Ga", 0.8333, 0.1667, 0.1115], ["N", 0.1667, 0.6667, 0.1252], ["N", 0.3333, 1.0, 0.1252], ["N", 0.1667, 0.1667, 0.1252], ["N", 0.3333, 0.5, 0.1252], ["N", 0.5, 0.8333, 0.1252], ["N", 0.5, 0.3333, 0.1252], ["N", 0.6667, 0.6667, 0.1252], ["N", 0.8333, 1.0, 0.1252], ["N", 0.6667, 0.1667, 0.1252], ["N", 0.8333, 0.5, 0.1252], ["N", 0.0, 0.8333, 0.1252], ["N", 1.0, 0.3333, 0.1252], ["Ga", 0.1667, 0.6667, 0.1672], ["Ga", 0.3333, 1.0, 0.1672], ["Ga", 0.1667, 0.1667, 0.1672], ["Ga", 0.3333, 0.5, 0.1672], ["Ga", 0.5, 0.8333, 0.1672], ["Ga", 0.5, 0.3333, 0.1672], ["Ga", 0.6667, 0.6667, 0.1672], ["Ga", 0.8333, 1.0, 0.1672], ["Ga", 0.6667, 0.1667, 0.1672], ["Ga", 0.8333, 0.5, 0.1672], ["Ga", 0.0, 0.8333, 0.1672], ["Ga", 1.0, 0.3333, 0.1672], ["N", 0.0, 0.5, 0.181], ["N", 0.1667, 0.8333, 0.181], ["N", 0.0, 0.0, 0.181], ["N", 0.1667, 0.3333, 0.181], ["N", 0.3333, 0.6667, 0.181], ["N", 0.3333, 0.1667, 0.181], ["N", 0.5, 0.5, 0.181], ["N", 0.6667, 0.8333, 0.181], ["N", 0.5, 0.0, 0.181], ["N", 0.6667, 0.3333, 0.181], ["N", 0.8333, 0.6667, 0.181], ["N", 0.8333, 0.1667, 0.181], ["Ga", 0.0, 0.5, 0.223], ["Ga", 0.1667, 0.8333, 0.223], ["Ga", 0.0, 0.0, 0.223], ["Ga", 0.1667, 0.3333, 0.223], ["Ga", 0.3333, 0.6667, 0.223], ["Ga", 0.3333, 0.1667, 0.223], ["Ga", 0.5, 0.5, 0.223], ["Ga", 0.6667, 0.8333, 0.223], ["Ga", 0.5, 0.0, 0.223], ["Ga", 0.6667, 0.3333, 0.223], ["Ga", 0.8333, 0.6667, 0.223], ["Ga", 0.8333, 0.1667, 0.223], ["N", 0.1667, 0.6667, 0.2367], ["N", 0.3333, 1.0, 0.2367], ["N", 0.1667, 0.1667, 0.2367], ["N", 0.3333, 0.5, 0.2367], ["N", 0.5, 0.8333, 0.2367], ["N", 0.5, 0.3333, 0.2367], ["N", 0.6667, 0.6667, 0.2367], ["N", 0.8333, 1.0, 0.2367], ["N", 0.6667, 0.1667, 0.2367], ["N", 0.8333, 0.5, 0.2367], ["N", 0.0, 0.8333, 0.2367], ["N", 1.0, 0.3333, 0.2367], ["H", 0.3333, 1.0, 0.2586], ["H", 0.1667, 0.1667, 0.2586], ["H", 0.3333, 0.5, 0.2586], ["H", 0.5, 0.8333, 0.2586], ["H", 0.6667, 0.6667, 0.2586], ["H", 0.6667, 0.1667, 0.2586], ["H", 0.8333, 0.5, 0.2586], ["H", 0.0, 0.8333, 0.2586], ["H", 1.0, 0.3333, 0.2586], ["O", 0.9336, 0.5303, 0.7371], ["O", 0.5734, 0.6777, 0.6956], ["O", 0.3161, 0.2011, 0.8648], ["O", 0.0021, 0.372, 0.8636], ["Ga", 0.384, 0.8234, 0.8854], ["Ca", 0.3853, 0.9058, 0.7632], ["Ga", 0.5245, 0.8357, 0.9453], ["O", 0.6369, 0.3193, 0.9603], ["Ga", 0.7336, 0.7575, 0.7184], ["Ga", 0.008, 0.8463, 0.6654], ["Ga", 0.578, 0.6794, 0.7812], ["O", 0.1752, 0.2415, 0.7413], ["Ga", 0.7137, 0.2048, 0.7957], ["Ga", 0.3052, 0.7386, 0.8199], ["Ga", 0.75, 0.4595, 0.7198], ["O", 0.8298, 0.9203, 0.9128], ["O", 0.4425, 0.8349, 0.8472], ["Ga", 0.8703, 0.0403, 0.9436], ["O", 0.9651, 0.0763, 0.7945], ["O", 0.6865, 0.4929, 0.6831], ["Ga", 0.9513, 0.4267, 0.7647], ["O", 0.3301, 0.3577, 0.6815], ["O", 0.2092, 0.5438, 0.6905], ["Ga", 0.674, 0.6735, 0.6617], ["Ga", 0.7441, 0.14, 0.7242], ["Ga", 0.9576, 0.7075, 0.8642], ["Ga", 0.9207, 0.1927, 0.848], ["O", 0.1398, 0.0453, 0.9076], ["O", 0.4541, 0.4382, 0.9631], ["O", 0.7888, 0.2638, 0.7598], ["Ga", 0.9744, 0.7118, 0.7496], ["O", 0.5546, 0.0464, 0.7319], ["O", 0.9242, 0.7035, 0.9038], ["Ga", 0.9906, 0.3521, 0.9429], ["O", 0.986, 0.4858, 0.916], ["O", 0.7105, 0.814, 0.7558], ["Ga", 0.9656, 0.6198, 0.94], ["O", 0.1102, 0.8038, 0.9564], ["O", 0.8331, 0.6761, 0.6405], ["O", 0.2352, 0.8325, 0.8021], ["Ga", 0.1507, 0.6673, 0.6769], ["Ca", 0.5004, 0.832, 0.6741], ["Ga", 0.6088, 0.4517, 0.9409], ["O", 0.0668, 0.1655, 0.8583], ["Ga", 0.769, 0.725, 0.9094], ["Ga", 0.1707, 0.1742, 0.6615], ["O", 0.1628, 0.3799, 0.9605], ["Ga", 0.692, 0.1788, 0.6637], ["O", 0.0871, 0.8891, 0.8508], ["O", 0.4811, 0.9628, 0.9601], ["O", 0.5974, 0.591, 0.9196], ["O", 0.8189, 0.1471, 0.6403], ["O", 0.8073, 0.6195, 0.957], ["Ca", 0.4842, 0.131, 0.9314], ["O", 0.5916, 0.0191, 0.7978], ["O", 0.1573, 0.8108, 0.7396], ["O", 0.4038, 0.7159, 0.7883], ["O", 0.0043, 0.9535, 0.7359], ["O", 0.7049, 0.3398, 0.6419], ["Ga", 0.2729, 0.4788, 0.6606], ["Ga", 0.0082, 0.4696, 0.8291], ["Ga", 0.895, 0.9284, 0.77], ["O", 0.3421, 0.096, 0.7458], ["Ga", 0.3378, 0.4796, 0.9416], ["O", 0.1694, 0.0079, 0.6867], ["O", 0.3266, 0.1734, 0.6416], ["O", 0.5399, 0.331, 0.9082], ["O", 0.0103, 0.5322, 0.6436], ["O", 0.2795, 0.6439, 0.896], ["O", 0.6818, 0.8339, 0.6423], ["O", 0.1644, 0.8701, 0.6406], ["O", 0.2938, 0.3764, 0.9068], ["Ga", 0.6122, 0.9204, 0.8258], ["O", 0.3861, 0.659, 0.9581], ["O", 0.7989, 0.6482, 0.7332], ["Ga", 0.4937, 0.3513, 0.6681], ["O", 0.6476, 0.7807, 0.8164], ["O", 0.4679, 0.1811, 0.6846], ["O", 0.8434, 0.8438, 0.6844], ["O", 0.7195, 0.7596, 0.8715], ["O", 0.5532, 0.8828, 0.9059], ["Ca", 0.3127, 0.4616, 0.7228], ["Ga", 0.3307, 0.0056, 0.6637], ["Ga", 0.1232, 0.9047, 0.8094], ["O", 0.6943, 0.88, 0.9615], ["Ga", 0.8422, 0.0122, 0.6636], ["O", 0.199, 0.5472, 0.8219], ["O", 0.4808, 0.4836, 0.8518], ["O", 0.3044, 0.1123, 0.9597], ["Ga", 0.8459, 0.5237, 0.6591], ["O", 0.0015, 0.0011, 0.6413], ["O", 0.7541, 0.2878, 0.6994], ["Ga", 0.5032, 0.1768, 0.7235], ["O", 0.6339, 0.5578, 0.7988], ["O", 0.7449, 0.0343, 0.8551], ["O", 0.1132, 0.4189, 0.7674], ["Ga", 0.1018, 0.5335, 0.8853], ["O", 0.8511, 0.1819, 0.9619], ["O", 0.0161, 0.1527, 0.683], ["Ga", 0.0194, 0.1187, 0.7204], ["O", 0.3529, 0.6476, 0.6413], ["Ga", 0.7563, 0.4978, 0.8082], ["Ga", 0.0889, 0.235, 0.776], ["Ga", 0.216, 0.2049, 0.8327], ["O", 0.9784, 0.4903, 0.9656], ["O", 0.5075, 0.0309, 0.6439], ["O", 0.9978, 0.0025, 0.9621], ["Ga", 0.1373, 0.9806, 0.9446], ["O", 0.5827, 0.3534, 0.7384], ["O", 0.0623, 0.6259, 0.8557], ["O", 0.2362, 0.0927, 0.8069], ["O", 0.3065, 0.8431, 0.6833], ["O", 0.9824, 0.2052, 0.9173], ["Ga", 0.7091, 0.9104, 0.8847], ["O", 0.9652, 0.8093, 0.7848], ["O", 0.9889, 0.6783, 0.6836], ["Ga", 0.4473, 0.3848, 0.8842], ["O", 0.7995, 0.6018, 0.8426], ["O", 0.887, 0.272, 0.8161], ["O", 0.2381, 0.3294, 0.8034], ["Ga", 0.1283, 0.2071, 0.898], ["O", 0.708, 0.0326, 0.6868], ["O", 0.8691, 0.0952, 0.7397], ["O", 0.168, 0.3219, 0.6387], ["O", 0.4235, 0.5185, 0.7651], ["O", 0.634, 0.3098, 0.8057], ["O", 0.9321, 0.5211, 0.7978], ["Ca", 0.4431, 0.3086, 0.7795], ["Ga", 0.6429, 0.6348, 0.8403], ["Ga", 0.1824, 0.9779, 0.7266], ["O", 0.5321, 0.5045, 0.6419], ["Ga", 0.2838, 0.5132, 0.79], ["Ga", 0.228, 0.0127, 0.8764], ["O", 0.3414, 0.9598, 0.8936]]}, "structure_after_r2scan": {"lattice_angstrom": [[9.567, 5.524, 0.0], [-9.567, 5.524, 0.0], [0.0, 0.0, 46.593]], "sites_fractional": [["Ga", 0.0069, 0.5068, 0.604], ["Ga", 0.1693, 0.8384, 0.6022], ["Ga", 0.0026, 0.0007, 0.6013], ["Ga", 0.1684, 0.3338, 0.5998], ["Ga", 0.3398, 0.6672, 0.6026], ["Ga", 0.335, 0.1693, 0.6018], ["Ga", 0.5055, 0.5015, 0.6022], ["Ga", 0.6712, 0.8377, 0.6025], ["Ga", 0.5052, 0.0075, 0.6038], ["Ga", 0.6749, 0.3354, 0.6024], ["Ga", 0.8355, 0.671, 0.6003], ["Ga", 0.8373, 0.1693, 0.6017], ["N", 0.1736, 0.6718, 0.5894], ["N", 0.3381, 0.0041, 0.5887], ["N", 0.1684, 0.1666, 0.5875], ["N", 0.3387, 0.5004, 0.588], ["N", 0.5041, 0.839, 0.5897], ["N", 0.5058, 0.3346, 0.5891], ["N", 0.6679, 0.6699, 0.5881], ["N", 0.8371, 0.0022, 0.5881], ["N", 0.6703, 0.1688, 0.5881], ["N", 0.8387, 0.5044, 0.5887], ["N", 0.0024, 0.8353, 0.5876], ["N", 0.0025, 0.3389, 0.5886], ["Ga", 0.1673, 0.667, 0.5472], ["Ga", 0.3343, 0.0003, 0.5469], ["Ga", 0.1668, 0.1661, 0.546], ["Ga", 0.3345, 0.5005, 0.5464], ["Ga", 0.5005, 0.8345, 0.5473], ["Ga", 0.5009, 0.3334, 0.5469], ["Ga", 0.6665, 0.6672, 0.5464], ["Ga", 0.8336, 0.0001, 0.5465], ["Ga", 0.6665, 0.1664, 0.5466], ["Ga", 0.8343, 0.5002, 0.5467], ["Ga", 0.0005, 0.8337, 0.5461], ["Ga", 0.9996, 0.3344, 0.5467], ["N", 0.0, 0.5, 0.5327], ["N", 0.1667, 0.8333, 0.5327], ["N", 0.0, 0.0, 0.5327], ["N", 0.1667, 0.3333, 0.5327], ["N", 0.3333, 0.6667, 0.5327], ["N", 0.3333, 0.1667, 0.5327], ["N", 0.5, 0.5, 0.5327], ["N", 0.6667, 0.8333, 0.5327], ["N", 0.5, 0.0, 0.5327], ["N", 0.6667, 0.3333, 0.5327], ["N", 0.8333, 0.6667, 0.5327], ["N", 0.8333, 0.1667, 0.5327], ["Ga", 0.0, 0.5, 0.4907], ["Ga", 0.1667, 0.8333, 0.4907], ["Ga", 0.0, 0.0, 0.4907], ["Ga", 0.1667, 0.3333, 0.4907], ["Ga", 0.3333, 0.6667, 0.4907], ["Ga", 0.3333, 0.1667, 0.4907], ["Ga", 0.5, 0.5, 0.4907], ["Ga", 0.6667, 0.8333, 0.4907], ["Ga", 0.5, 0.0, 0.4907], ["Ga", 0.6667, 0.3333, 0.4907], ["Ga", 0.8333, 0.6667, 0.4907], ["Ga", 0.8333, 0.1667, 0.4907], ["N", 0.1667, 0.6667, 0.477], ["N", 0.3333, 1.0, 0.477], ["N", 0.1667, 0.1667, 0.477], ["N", 0.3333, 0.5, 0.477], ["N", 0.5, 0.8333, 0.477], ["N", 0.5, 0.3333, 0.477], ["N", 0.6667, 0.6667, 0.477], ["N", 0.8333, 1.0, 0.477], ["N", 0.6667, 0.1667, 0.477], ["N", 0.8333, 0.5, 0.477], ["N", 0.0, 0.8333, 0.477], ["N", 1.0, 0.3333, 0.477], ["Ga", 0.1667, 0.6667, 0.435], ["Ga", 0.3333, 1.0, 0.435], ["Ga", 0.1667, 0.1667, 0.435], ["Ga", 0.3333, 0.5, 0.435], ["Ga", 0.5, 0.8333, 0.435], ["Ga", 0.5, 0.3333, 0.435], ["Ga", 0.6667, 0.6667, 0.435], ["Ga", 0.8333, 1.0, 0.435], ["Ga", 0.6667, 0.1667, 0.435], ["Ga", 0.8333, 0.5, 0.435], ["Ga", 0.0, 0.8333, 0.435], ["Ga", 1.0, 0.3333, 0.435], ["N", 0.0, 0.5, 0.4212], ["N", 0.1667, 0.8333, 0.4212], ["N", 0.0, 0.0, 0.4212], ["N", 0.1667, 0.3333, 0.4212], ["N", 0.3333, 0.6667, 0.4212], ["N", 0.3333, 0.1667, 0.4212], ["N", 0.5, 0.5, 0.4212], ["N", 0.6667, 0.8333, 0.4212], ["N", 0.5, 0.0, 0.4212], ["N", 0.6667, 0.3333, 0.4212], ["N", 0.8333, 0.6667, 0.4212], ["N", 0.8333, 0.1667, 0.4212], ["Ga", 0.0, 0.5, 0.3792], ["Ga", 0.1667, 0.8333, 0.3792], ["Ga", 0.0, 0.0, 0.3792], ["Ga", 0.1667, 0.3333, 0.3792], ["Ga", 0.3333, 0.6667, 0.3792], ["Ga", 0.3333, 0.1667, 0.3792], ["Ga", 0.5, 0.5, 0.3792], ["Ga", 0.6667, 0.8333, 0.3792], ["Ga", 0.5, 0.0, 0.3792], ["Ga", 0.6667, 0.3333, 0.3792], ["Ga", 0.8333, 0.6667, 0.3792], ["Ga", 0.8333, 0.1667, 0.3792], ["N", 0.1667, 0.6667, 0.3655], ["N", 0.3333, 1.0, 0.3655], ["N", 0.1667, 0.1667, 0.3655], ["N", 0.3333, 0.5, 0.3655], ["N", 0.5, 0.8333, 0.3655], ["N", 0.5, 0.3333, 0.3655], ["N", 0.6667, 0.6667, 0.3655], ["N", 0.8333, 1.0, 0.3655], ["N", 0.6667, 0.1667, 0.3655], ["N", 0.8333, 0.5, 0.3655], ["N", 0.0, 0.8333, 0.3655], ["N", 1.0, 0.3333, 0.3655], ["H", 0.3333, 1.0, 0.3436], ["H", 0.1667, 0.1667, 0.3436], ["H", 0.3333, 0.5, 0.3436], ["H", 0.5, 0.8333, 0.3436], ["H", 0.6667, 0.6667, 0.3436], ["H", 0.6667, 0.1667, 0.3436], ["H", 0.8333, 0.5, 0.3436], ["H", 0.0, 0.8333, 0.3436], ["H", 1.0, 0.3333, 0.3436], ["Ga", 0.9954, 0.4982, 0.004], ["Ga", 0.1602, 0.8272, 0.9976], ["Ga", 0.998, 0.9997, 0.0023], ["Ga", 0.1625, 0.3358, 0.9999], ["Ga", 0.3363, 0.6636, 0.9989], ["Ga", 0.3299, 0.1623, 0.9984], ["Ga", 0.4918, 0.4912, 0.0014], ["Ga", 0.6695, 0.8366, 0.0007], ["Ga", 0.4946, 0.9944, 0.9995], ["Ga", 0.6625, 0.3305, 0.9991], ["Ga", 0.8264, 0.6582, 0.9976], ["Ga", 0.8302, 0.1678, 0.0018], ["N", 0.1701, 0.6678, 0.0126], ["N", 0.3265, 0.993, 0.013], ["N", 0.1664, 0.1694, 0.0131], ["N", 0.3296, 0.4984, 0.0144], ["N", 0.4991, 0.8302, 0.0138], ["N", 0.4946, 0.3262, 0.0143], ["N", 0.6628, 0.6636, 0.0121], ["N", 0.8334, 0.0018, 0.015], ["N", 0.6608, 0.1629, 0.0134], ["N", 0.8261, 0.4973, 0.0148], ["N", 0.9942, 0.8274, 0.0127], ["N", 0.9977, 0.3317, 0.0154], ["Ga", 0.1687, 0.6684, 0.0553], ["Ga", 0.3323, 0.9989, 0.0549], ["Ga", 0.1679, 0.168, 0.0553], ["Ga", 0.3327, 0.5, 0.0559], ["Ga", 0.4996, 0.8329, 0.0555], ["Ga", 0.4992, 0.3315, 0.0556], ["Ga", 0.6669, 0.6662, 0.055], ["Ga", 0.8334, 0.0004, 0.0564], ["Ga", 0.6654, 0.1664, 0.0554], ["Ga", 0.831, 0.4996, 0.056], ["Ga", 0.9991, 0.8313, 0.0551], ["Ga", 0.0002, 0.3326, 0.0566], ["N", 0.0, 0.5, 0.0695], ["N", 0.1667, 0.8333, 0.0695], ["N", 0.0, 0.0, 0.0695], ["N", 0.1667, 0.3333, 0.0695], ["N", 0.3333, 0.6667, 0.0695], ["N", 0.3333, 0.1667, 0.0695], ["N", 0.5, 0.5, 0.0695], ["N", 0.6667, 0.8333, 0.0695], ["N", 0.5, 0.0, 0.0695], ["N", 0.6667, 0.3333, 0.0695], ["N", 0.8333, 0.6667, 0.0695], ["N", 0.8333, 0.1667, 0.0695], ["Ga", 0.0, 0.5, 0.1115], ["Ga", 0.1667, 0.8333, 0.1115], ["Ga", 0.0, 0.0, 0.1115], ["Ga", 0.1667, 0.3333, 0.1115], ["Ga", 0.3333, 0.6667, 0.1115], ["Ga", 0.3333, 0.1667, 0.1115], ["Ga", 0.5, 0.5, 0.1115], ["Ga", 0.6667, 0.8333, 0.1115], ["Ga", 0.5, 0.0, 0.1115], ["Ga", 0.6667, 0.3333, 0.1115], ["Ga", 0.8333, 0.6667, 0.1115], ["Ga", 0.8333, 0.1667, 0.1115], ["N", 0.1667, 0.6667, 0.1252], ["N", 0.3333, 1.0, 0.1252], ["N", 0.1667, 0.1667, 0.1252], ["N", 0.3333, 0.5, 0.1252], ["N", 0.5, 0.8333, 0.1252], ["N", 0.5, 0.3333, 0.1252], ["N", 0.6667, 0.6667, 0.1252], ["N", 0.8333, 1.0, 0.1252], ["N", 0.6667, 0.1667, 0.1252], ["N", 0.8333, 0.5, 0.1252], ["N", 0.0, 0.8333, 0.1252], ["N", 1.0, 0.3333, 0.1252], ["Ga", 0.1667, 0.6667, 0.1672], ["Ga", 0.3333, 1.0, 0.1672], ["Ga", 0.1667, 0.1667, 0.1672], ["Ga", 0.3333, 0.5, 0.1672], ["Ga", 0.5, 0.8333, 0.1672], ["Ga", 0.5, 0.3333, 0.1672], ["Ga", 0.6667, 0.6667, 0.1672], ["Ga", 0.8333, 1.0, 0.1672], ["Ga", 0.6667, 0.1667, 0.1672], ["Ga", 0.8333, 0.5, 0.1672], ["Ga", 0.0, 0.8333, 0.1672], ["Ga", 1.0, 0.3333, 0.1672], ["N", 0.0, 0.5, 0.181], ["N", 0.1667, 0.8333, 0.181], ["N", 0.0, 0.0, 0.181], ["N", 0.1667, 0.3333, 0.181], ["N", 0.3333, 0.6667, 0.181], ["N", 0.3333, 0.1667, 0.181], ["N", 0.5, 0.5, 0.181], ["N", 0.6667, 0.8333, 0.181], ["N", 0.5, 0.0, 0.181], ["N", 0.6667, 0.3333, 0.181], ["N", 0.8333, 0.6667, 0.181], ["N", 0.8333, 0.1667, 0.181], ["Ga", 0.0, 0.5, 0.223], ["Ga", 0.1667, 0.8333, 0.223], ["Ga", 0.0, 0.0, 0.223], ["Ga", 0.1667, 0.3333, 0.223], ["Ga", 0.3333, 0.6667, 0.223], ["Ga", 0.3333, 0.1667, 0.223], ["Ga", 0.5, 0.5, 0.223], ["Ga", 0.6667, 0.8333, 0.223], ["Ga", 0.5, 0.0, 0.223], ["Ga", 0.6667, 0.3333, 0.223], ["Ga", 0.8333, 0.6667, 0.223], ["Ga", 0.8333, 0.1667, 0.223], ["N", 0.1667, 0.6667, 0.2367], ["N", 0.3333, 1.0, 0.2367], ["N", 0.1667, 0.1667, 0.2367], ["N", 0.3333, 0.5, 0.2367], ["N", 0.5, 0.8333, 0.2367], ["N", 0.5, 0.3333, 0.2367], ["N", 0.6667, 0.6667, 0.2367], ["N", 0.8333, 1.0, 0.2367], ["N", 0.6667, 0.1667, 0.2367], ["N", 0.8333, 0.5, 0.2367], ["N", 0.0, 0.8333, 0.2367], ["N", 1.0, 0.3333, 0.2367], ["H", 0.3333, 1.0, 0.2586], ["H", 0.1667, 0.1667, 0.2586], ["H", 0.3333, 0.5, 0.2586], ["H", 0.5, 0.8333, 0.2586], ["H", 0.6667, 0.6667, 0.2586], ["H", 0.6667, 0.1667, 0.2586], ["H", 0.8333, 0.5, 0.2586], ["H", 0.0, 0.8333, 0.2586], ["H", 1.0, 0.3333, 0.2586], ["O", 0.9341, 0.5318, 0.7376], ["O", 0.5747, 0.6794, 0.6957], ["O", 0.3137, 0.2034, 0.8651], ["O", 0.9984, 0.3718, 0.8639], ["Ga", 0.3799, 0.8238, 0.8859], ["Ca", 0.3847, 0.909, 0.7637], ["Ga", 0.5226, 0.8383, 0.9455], ["O", 0.634, 0.3213, 0.9605], ["Ga", 0.7342, 0.7584, 0.7186], ["Ga", 0.01, 0.8483, 0.6655], ["Ga", 0.5745, 0.6801, 0.7814], ["O", 0.1744, 0.2421, 0.7418], ["Ga", 0.7091, 0.2054, 0.796], ["Ga", 0.3015, 0.7387, 0.8202], ["Ga", 0.7515, 0.461, 0.72], ["O", 0.827, 0.9224, 0.913], ["O", 0.438, 0.8339, 0.8477], ["Ga", 0.8692, 0.0426, 0.9438], ["O", 0.9637, 0.0762, 0.7948], ["O", 0.6889, 0.4954, 0.6834], ["Ga", 0.9474, 0.4263, 0.7654], ["O", 0.3324, 0.3596, 0.6819], ["O", 0.212, 0.5472, 0.6905], ["Ga", 0.6759, 0.6756, 0.6618], ["Ga", 0.7448, 0.141, 0.7247], ["Ga", 0.9543, 0.7086, 0.8644], ["Ga", 0.9167, 0.193, 0.8483], ["O", 0.1377, 0.0469, 0.9078], ["O", 0.4521, 0.4412, 0.9632], ["O", 0.785, 0.2636, 0.7602], ["Ga", 0.974, 0.7128, 0.7501], ["O", 0.5553, 0.0474, 0.7324], ["O", 0.9221, 0.7049, 0.904], ["Ga", 0.9896, 0.3545, 0.943], ["O", 0.9804, 0.4855, 0.9159], ["O", 0.7092, 0.8131, 0.7561], ["Ga", 0.9641, 0.621, 0.9402], ["O", 0.1084, 0.8053, 0.9566], ["O", 0.8355, 0.6787, 0.6407], ["O", 0.2336, 0.8346, 0.8025], ["Ga", 0.1534, 0.6697, 0.6765], ["Ca", 0.5041, 0.8344, 0.6736], ["Ga", 0.6064, 0.4538, 0.941], ["O", 0.0638, 0.1674, 0.8586], ["Ga", 0.7674, 0.7277, 0.9096], ["Ga", 0.1723, 0.1765, 0.6618], ["O", 0.1614, 0.3819, 0.9607], ["Ga", 0.6948, 0.1806, 0.664], ["O", 0.0842, 0.8899, 0.8511], ["O", 0.4803, 0.9662, 0.9603], ["O", 0.5962, 0.5946, 0.9201], ["O", 0.8209, 0.1483, 0.6406], ["O", 0.8055, 0.6192, 0.9574], ["Ca", 0.4828, 0.1335, 0.9312], ["O", 0.5862, 0.0201, 0.7986], ["O", 0.1575, 0.8133, 0.7407], ["O", 0.3998, 0.7164, 0.7885], ["O", 0.0042, 0.9543, 0.7363], ["O", 0.708, 0.3416, 0.6421], ["Ga", 0.2758, 0.4809, 0.6608], ["Ga", 0.0041, 0.4697, 0.8295], ["Ga", 0.8936, 0.9284, 0.7703], ["O", 0.3422, 0.0987, 0.746], ["Ga", 0.3357, 0.4827, 0.9417], ["O", 0.1711, 0.0092, 0.6869], ["O", 0.3283, 0.176, 0.6419], ["O", 0.5369, 0.3334, 0.9084], ["O", 0.0123, 0.5353, 0.6435], ["O", 0.2738, 0.6451, 0.897], ["O", 0.6845, 0.8364, 0.6424], ["O", 0.1662, 0.8722, 0.6407], ["O", 0.2906, 0.3782, 0.9071], ["Ga", 0.6078, 0.9214, 0.8264], ["O", 0.385, 0.6618, 0.9585], ["O", 0.7988, 0.649, 0.7335], ["Ga", 0.496, 0.3534, 0.6683], ["O", 0.6437, 0.7823, 0.8166], ["O", 0.47, 0.1832, 0.6848], ["O", 0.8453, 0.8449, 0.6847], ["O", 0.7166, 0.7606, 0.8717], ["O", 0.5496, 0.8839, 0.9061], ["Ca", 0.3105, 0.4611, 0.7231], ["Ga", 0.3328, 0.0081, 0.6637], ["Ga", 0.1214, 0.9065, 0.8098], ["O", 0.6925, 0.8838, 0.9618], ["Ga", 0.8446, 0.0141, 0.6639], ["O", 0.1946, 0.5474, 0.822], ["O", 0.4778, 0.4876, 0.8525], ["O", 0.303, 0.1129, 0.96], ["Ga", 0.8481, 0.5263, 0.6592], ["O", 0.0037, 0.0031, 0.6416], ["O", 0.7572, 0.2895, 0.6998], ["Ga", 0.504, 0.1777, 0.7237], ["O", 0.6294, 0.5581, 0.799], ["O", 0.7408, 0.035, 0.8556], ["O", 0.1088, 0.418, 0.7679], ["Ga", 0.0973, 0.5331, 0.8855], ["O", 0.8518, 0.1845, 0.9623], ["O", 0.0177, 0.1547, 0.6834], ["Ga", 0.0198, 0.1195, 0.7207], ["O", 0.3556, 0.649, 0.6414], ["Ga", 0.7524, 0.499, 0.8087], ["Ga", 0.0872, 0.2352, 0.7763], ["Ga", 0.2128, 0.206, 0.833], ["O", 0.9781, 0.4925, 0.9658], ["O", 0.5098, 0.0332, 0.644], ["O", 0.9967, 0.0047, 0.9623], ["Ga", 0.1356, 0.9819, 0.9447], ["O", 0.5852, 0.3541, 0.7388], ["O", 0.0584, 0.6261, 0.8562], ["O", 0.236, 0.0942, 0.8077], ["O", 0.3097, 0.8447, 0.6829], ["O", 0.9814, 0.2072, 0.9175], ["Ga", 0.7055, 0.9107, 0.885], ["O", 0.9639, 0.8102, 0.7852], ["O", 0.9921, 0.6808, 0.6836], ["Ga", 0.4438, 0.3866, 0.8845], ["O", 0.7958, 0.6025, 0.8431], ["O", 0.8817, 0.2719, 0.8166], ["O", 0.2357, 0.3305, 0.8038], ["Ga", 0.1262, 0.2085, 0.8981], ["O", 0.7104, 0.034, 0.6873], ["O", 0.8703, 0.0972, 0.7401], ["O", 0.1703, 0.3242, 0.639], ["O", 0.4201, 0.5194, 0.7654], ["O", 0.6304, 0.3112, 0.8059], ["O", 0.9279, 0.5215, 0.7982], ["Ca", 0.4423, 0.3117, 0.7791], ["Ga", 0.6401, 0.6366, 0.8404], ["Ga", 0.1825, 0.9794, 0.7269], ["O", 0.5341, 0.5063, 0.642], ["Ga", 0.2799, 0.5135, 0.7902], ["Ga", 0.2255, 0.0152, 0.8765], ["O", 0.3382, 0.9613, 0.8937]]}, "definitions": "The barrier for holes is the channel's valence edge less the insulator's, and that for electrons is the insulator's conduction edge less the channel's. By our own rule, the glass's valence edge passes over one filled level for every 20 anions, which in oxides usually puts it 0.2 to 0.7 eV under the highest, and with nitrogen can put it further. Its conduction edge passes over up to as many empty levels that are spread over fewer than ten atoms.", "run_times": ["r²SCAN and HSE06 on the channel's crystal (4 atoms): 11 s on 16 vCPUs (Intel Xeon).", "melt, quench and vibrations of the glass with PET-MAD, 6 runs (120 atoms): 2,187 to 2,687 s each on 4 vCPUs (AMD EPYC).", "r²SCAN relaxation of the glass in the DFT code, 6 runs (120 atoms): 238 to 759 s each on 16 vCPUs (AMD EPYC, Intel Xeon).", "levels of the glass in the DFT code, once with HSE06 and twice with dielectric-dependent PBE0, 6 runs (120 atoms): 521 to 837 s each on 16 vCPUs (AMD EPYC, Intel Xeon).", "melt and quench of the insulator on the channel with PET-MAD, 10 runs (302 atoms): 956 to 1,864 s each on 16 vCPUs (AMD EPYC, Intel Xeon).", "r²SCAN relaxation of the stack in the DFT code, 10 runs (392 atoms): 348 to 717 s each on 16 vCPUs (AMD EPYC, Intel Xeon)."]}